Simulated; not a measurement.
{"formula": "Cu2AuZn", "space_group": "P4/mmm", "property": "relaxed structure and formation energy", "method": {"name": "r²SCAN", "program": "our DFT code", "known_error": "On alloys and other crystals with few anions or none in our tests, it missed measured formation enthalpies by 0.05 eV per atom and volumes by 1.5% on average. Its competing phases and elements may have used one too. Put on one zero, their energies agreed within 0.13 meV per atom in nine of ten, but about one magnetic run in fifty ended in another state."}, "notes": ["A learned potential took the relaxation's first steps, and DFT finished it. No distortion of lower symmetry was looked for, except any that an order of spins or orbitals brings, so the crystal may be unstable against one.", "The values with spin–orbit coupling rest on a further run, with no atom moved. All the others leave it out. In our tests on six compounds, our DFT code and VASP differed by 0.01 eV per atom on average in the coupling's effect on the formation energy.", "The hull is built from a list of measured and predicted phases of these elements, in the same method. Most of those were relaxed by a learned potential and then loosely by DFT, which in a few left the potential's cell as it was.", "In our tests the cohesive energies of 22 transition metals missed by 0.4 eV per atom on average, and a compound carries its elements' errors in proportion.", "The states at the Fermi level are averaged over about 0.1 eV.", "The formation energy is relative to fcc Cu, fcc Au and hcp Zn."], "values": {"formation_energy_eV_per_atom": -0.124, "energy_above_hull_meV_per_atom": 0, "cohesive_energy_eV_per_atom": 3.29, "band_gap_eV": 0.0, "states_at_fermi_level_per_eV_per_atom": 0.28, "unenhanced_sommerfeld_coefficient_mJ_per_K2_per_mol_of_atoms": 0.67, "density_g_per_cm3": 11.95, "volume_Å3_per_atom": 13.53, "magnetic_order": "none", "formation_energy_with_spin_orbit_eV_per_atom": -0.135, "band_gap_with_spin_orbit_eV": 0.0, "states_at_fermi_level_with_spin_orbit_per_eV_per_atom": 0.28, "dimensions_of_bonding": 3, "is_polar": false, "nearest_neighbours_Å": {"Cu–Au": 2.67, "Cu–Zn": 2.67}, "neighbours": {"Cu": "4 Au at 2.67 Å, 4 Zn at 2.67 Å and 4 Cu at 2.68 Å [cuboctahedron]", "Au": "8 Cu at 2.67 Å and 4 Zn at 2.68 Å [cuboctahedron]", "Zn": "8 Cu at 2.67 Å and 4 Au at 2.68 Å [cuboctahedron]"}, "shortest_distances_of_other_pairs_Å": {"Au–Au": 3.76, "Zn–Zn": 3.76}, "lowest_mixture_of_other_formulas": [{"formula": "Cu3Au", "space_group": "Pm-3m", "share_of_atoms": 0.333, "formation_energy_eV_per_atom": -0.041, "structure_is_from": "the Materials Project"}, {"formula": "AuZn", "space_group": "P2_13", "share_of_atoms": 0.333, "formation_energy_eV_per_atom": -0.232, "structure_is_by_analogy": true}, {"formula": "Cu3Zn", "space_group": "I4/mmm", "share_of_atoms": 0.333, "formation_energy_eV_per_atom": -0.076, "structure_is_by_analogy": true}], "energy_above_that_mixture_meV_per_atom": -7}, "structure": {"cell": {"a": 3.795, "c": 3.759}, "sites": [["Cu", "2e", 0, 0.5, 0.5], ["Au", "1a", 0, 0, 0], ["Zn", "1c", 0.5, 0.5, 0]], "relaxed_in": "r²SCAN", "before_relaxation": {"source": "a calculated one from the Alexandria database", "space_group": "P4/mmm", "cell": {"a": 3.841, "c": 3.823}, "sites": [["Cu", "2e", 0, 0.5, 0.5], ["Au", "1a", 0, 0, 0], ["Zn", "1c", 0.5, 0.5, 0]]}}, "notes_on_the_results": {"notes": ["The AuZn in the mixture lies 10 meV per atom below a measured form, which is in space group Pm-3m (COD 1510322).", "Learned potentials relaxed some other structures of this formula and put them higher, and DFT didn't calculate them. The nearest is in space group R3m, and is estimated to lie about 130 meV per atom higher.", "The relaxed crystal is itself among the listed phases, one from Alexandria.", "No lower state came from starting with parallel spins."]}, "run_times": {"relaxation_and_ground_state": ["The learned potential PET-MAD, first guess at the structure, which DFT may not use (4 atoms): 13 s on 4 vCPUs (Intel Xeon).", "Our DFT code, r²SCAN single point, 4 runs (4 atoms): from 5 s (588 k-points, light settings) to 9 s (588 k-points, spin-polarised, light settings) on 4 vCPUs (AMD EPYC), summing to 27 s.", "Our DFT code, r²SCAN relaxation (4 atoms, 686 k-points, 5 steps): 9 s on 4 vCPUs (AMD EPYC).", "Our DFT code, r²SCAN relaxation (4 atoms, 3,920 k-points, 6 steps): 12 s on 16 vCPUs (AMD EPYC).", "Our DFT code, r²SCAN single point with band energies (4 atoms, 864 k-points, bands at 322 k-points): 14 s on 4 vCPUs (AMD EPYC).", "Our DFT code, r²SCAN single point with density of states (4 atoms, 2,662 k-points): 11 s on 4 vCPUs (AMD EPYC).", "Our DFT code, r²SCAN+SOC single point with density of states (4 atoms, 2,662 k-points): 15 s on 16 vCPUs (AMD EPYC).", "Together these used 12 vCPU-minutes."]}}